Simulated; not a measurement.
{"formula": "Al2W3O12", "space_group": "Pbcn", "property": "the optical frequencies, with the atoms that move in each", "method": {"name": "lattice dynamics at Γ, starting from the crystal as relaxed in rev-vdW-DF2", "program": "VASP 6.6.1", "run_in": "rev-vdW-DF2", "as_run": ["VASP calculated the vibrations at Γ from displacements in rev-vdW-DF2, for the relaxed crystal."], "in_general": "The harmonic frequencies at the zone centre of the primitive cell are calculated in the ground state's own method and magnetic order, for a metal or an insulator. They leave out the longitudinal shift, anharmonicity and the rest of the zone, so they can't show that a crystal is stable. Against 15 or more crystals' measurements, r²SCAN's and HSE06's highest frequency was typically 2 or 3% off, more if soft. Our DFT code gives the force constants, or VASP the forces on displaced atoms, from which our own scripts take them. The scripts impose the crystal's symmetry and the acoustic sum rule, and find the modes."}, "notes": ["VASP calculated the vibrations at Γ from displacements in rev-vdW-DF2, for the relaxed crystal."], "caution": "Some of these results are doubtful; see the notes after them.", "values": {"lowest_optical_vibration_at_Γ_in_cm⁻¹": 15, "highest_vibration_at_Γ_without_the_longitudinal_shift_in_cm⁻¹": 1030}, "structure": {"cell": {"a": 12.637, "b": 9.122, "c": 9.202}, "sites": [["Al", "8d", 0.1201, 0.2503, 0.0353], ["W", "4c", 0, 0.5238, 0.25], ["W", "8d", 0.1448, 0.1016, 0.3795], ["O", "8d", 0.0199, 0.1798, 0.424], ["O", "8d", 0.0629, 0.3657, 0.8839], ["O", "8d", 0.0975, 0.4092, 0.1673], ["O", "8d", 0.1399, 0.0921, 0.9058], ["O", "8d", 0.1723, 0.1356, 0.192], ["O", "8d", 0.2438, 0.1807, 0.4931]], "relaxed_in": "rev-vdW-DF2", "starting_structure": "a calculated one from the Materials Project"}, "notes_on_the_results": {"notes": ["Optical vibrations at Γ in cm⁻¹, each with the element that has the largest share of its kinetic energy: 15 (86% O), 50 (52% O), 55 (61% W), 56 (62% W), 61 (62% W), 65 (63% W), 67 (63% W), 69 (58% W), 70 (62% W), 72 (63% W), 73 (57% W), 76 (71% W), 87 (64% O), 88 (61% W), 89 (68% O), 90 (90% O), 92 (62% O), 93 (55% W), 94 (64% W), 97 (49% O), 101 (65% W), 103 (64% W), 105 (72% W), 105 (74% O), 112 (55% W), 113 (56% W), 114 (75% W), 115 (73% W), 120 (52% W), 121 (72% W), 124 (65% W), 125 (50% W), 126 (79% W), 127 (63% W), 129 (74% W), 130 (75% W), 130 (46% W), 147 (72% O), 148 (91% O), 151 (52% W), 152 (64% O), 155 (49% O), 157 (65% W), 159 (73% O), 163 (56% W), 165 (85% O), 176 (76% O), 186 (82% O), 191 (76% O), 191 (86% O), 197 (81% O), 197 (76% O), 201 (86% O), 203 (78% O), 207 (75% O), 210 (91% O), 214 (83% O), 216 (93% O), 225 (82% O), 228 (82% O), 231 (88% O), 231 (82% O), 236 (86% O), 236 (90% O), 237 (93% O), 258 (82% O), 260 (97% O), 260 (84% O), 262 (95% O), 264 (75% O), 266 (83% O), 267 (79% O), 269 (89% O), 271 (79% O), 274 (91% O), 275 (70% O), 279 (87% O), 282 (77% O), 282 (80% O), 283 (95% O), 286 (76% O), 288 (78% O), 288 (79% O), 289 (91% O), 289 (89% O), 290 (88% O), 292 (91% O), 298 (84% O), 298 (92% O), 300 (84% O), 307 (88% O), 307 (83% O), 307 (81% O), 315 (94% O), 320 (90% O), 321 (77% O), 324 (87% O), 324 (88% O), 328 (86% O), 330 (85% O), 332 (92% O), 335 (92% O), 336 (77% O), 336 (82% O), 338 (89% O), 340 (81% O), 341 (84% O), 345 (70% O), 350 (97% O), 352 (79% O), 353 (90% O), 355 (90% O), 356 (66% O), 361 (96% O), 362 (79% O), 363 (90% O), 367 (95% O), 373 (90% O), 374 (80% O), 374 (83% O), 376 (94% O), 378 (83% O), 378 (89% O), 378 (90% O), 379 (76% O), 382 (89% O), 384 (95% O), 389 (85% O), 391 (77% O), 416 (75% Al), 417 (66% Al), 424 (69% Al), 424 (61% Al), 425 (75% Al), 425 (68% Al), 428 (65% Al), 431 (66% Al), 432 (55% Al), 432 (65% Al), 433 (57% Al), 436 (65% Al), 438 (52% Al), 440 (56% Al), 444 (59% Al), 456 (54% Al), 457 (69% Al), 461 (71% Al), 463 (67% Al), 466 (70% Al), 467 (53% Al), 485 (69% Al), 499 (71% Al), 500 (70% Al), 827 (89% O), 828 (90% O), 829 (90% O), 831 (90% O), 832 (90% O), 837 (89% O), 838 (89% O), 840 (90% O), 841 (90% O), 842 (90% O), 852 (90% O), 871 (90% O), 874 (90% O), 874 (91% O), 878 (90% O), 879 (91% O), 883 (91% O), 885 (91% O), 885 (91% O), 886 (91% O), 886 (91% O), 890 (91% O), 890 (91% O), 892 (91% O), 893 (91% O), 903 (91% O), 904 (91% O), 905 (91% O), 906 (91% O), 970 (94% O), 975 (92% O), 976 (96% O), 988 (96% O), 995 (96% O), 1006 (97% O), 1007 (96% O), 1009 (96% O), 1010 (98% O), 1012 (98% O), 1014 (95% O), 1015 (97% O), 1015 (96% O), 1017 (94% O), 1025 (96% O), 1025 (97% O), 1027 (98% O), 1029 (100% O), 1030 (95% O). In a polar crystal these are the transverse frequencies.", "The lowest frequency is too near zero to tell whether the crystal would distort, since for such a vibration a real one under 20 cm⁻¹ can't be told from an imaginary one.", "Each element's frequency in cm⁻¹, if one of its atoms moved in every primitive cell, all in step, with the other atoms held, as a root mean square over sites and directions: Al 408, W 313 and O 569. The root mean square of all the frequencies at Γ, with the three acoustic ones as zero, is 515 cm⁻¹."], "on_the_method": {"caveats": ["The lowest frequency is too near zero to tell whether the crystal would distort, since for such a vibration a real one under 20 cm⁻¹ can't be told from an imaginary one."]}}, "run_times": {"this_calculation": ["VASP, rev-vdW-DF2 forces in one displaced cell for Γ phonons, 51 runs (68 atoms, 8 k-points): 20 to 72 min each on 16 vCPUs, summing to 30 h."]}}